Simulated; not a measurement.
{"formula": "ZrVO4F", "space_group": "C2/m", "property": "Seebeck coefficient against doping and temperature", "of": {"carriers": "electrons"}, "method": {"name": "Boltzmann equation at a constant relaxation time, on HSE06's bands with spin–orbit coupling, as our own script fitted them to its levels and r²SCAN's", "program": "The DFT code and BoltzTraP2 26.3.1", "known_error": "In our only tests with gaps over 1 eV in r²SCAN, on three oxides and TiCoSb, whose gaps reach 2.2 eV, it fell short of all 14 measured coefficients, typically by a third."}, "notes": ["BoltzTraP2 interpolated the bands from 138 k-points that symmetry leaves distinct, and misses further points near the edges by about 1 meV.", "Each mass is that of one parabolic band with as many electrons and the same conductivity or Seebeck coefficient.", "The values without an axis are for grains of all orientations side by side. In so low a symmetry the axes are the conductivity's principal ones, which are found anew at each doping and temperature.", "While one sign of carrier conducts, the coefficient depends on how the relaxation time changes with energy, and not on its length. The second set of values has scattering in proportion to the density of states, which in doped crystals missed measurements by more, nearly always falling short, and sometimes had the wrong sign.", "The highest power factor is sought among the dopings of 10¹⁷ to 10²¹ per cm³ that give the coefficient the carriers' own sign, and leave the Fermi level within 0.5 eV of the gap.", "Doping only moves the Fermi level in the static crystal's bands, which is crude at 10²¹ per cm³. Phonon drag and polarons are left out, and whether the crystal can be so doped or so heated isn't calculated.", "The remaining notes are on the crystal's structure and ground state.", "In our tests on thirteen oxides of pentavalent V, the gap in r²SCAN was from 13% narrower than the measured one to 30% wider, and more often wider."], "values": {"net_doping_per_cm3": [1e+18, 1e+19, 1e+20, 1e+21], "seebeck_coefficient_microvolt_per_K": {"300 K": [-558, -361, -175, -50], "600 K": [-649, -451, -257, -89], "900 K": [-701, -503, -307, -127]}, "seebeck_coefficient_with_scattering_by_density_of_states_microvolt_per_K": {"300 K": [-509, -312, -132, -25], "600 K": [-596, -398, -206, -42], "900 K": [-645, -447, -251, -68]}, "seebeck_coefficient_by_axis_microvolt_per_K": {"best conducting": {"300 K": [-555, -358, -172, -50], "600 K": [-645, -447, -254, -89], "900 K": [-698, -500, -304, -125]}, "second": {"300 K": [-561, -364, -178, -51], "600 K": [-652, -454, -260, -88], "900 K": [-702, -504, -308, -126]}, "third": {"300 K": [-564, -367, -180, -51], "600 K": [-655, -457, -262, -92], "900 K": [-708, -510, -313, -133]}}, "conductivity_over_relaxation_time_1e18_per_ohm_m_s": {"300 K": [0.018, 0.18, 1.8, 16], "600 K": [0.017, 0.17, 1.7, 14], "900 K": [0.015, 0.15, 1.4, 12]}, "conductivity_over_relaxation_time_by_axis_1e18_per_ohm_m_s": {"best conducting": {"300 K": [0.03, 0.3, 2.9, 25], "600 K": [0.027, 0.27, 2.7, 22], "900 K": [0.023, 0.23, 2.2, 18]}, "second": {"300 K": [0.016, 0.16, 1.6, 15], "600 K": [0.016, 0.15, 1.5, 13], "900 K": [0.013, 0.13, 1.3, 11]}, "third": {"300 K": [0.009, 0.09, 0.9, 8.5], "600 K": [0.0087, 0.087, 0.87, 7.7], "900 K": [0.0077, 0.077, 0.76, 6.4]}}, "fermi_level_above_the_conduction_band_bottom_eV": {"300 K": [-0.1, -0.04, 0.03, 0.2], "600 K": [-0.26, -0.14, -0.02, 0.18], "900 K": [-0.45, -0.27, -0.09, 0.14]}, "conductivity_mass_in_electron_masses": {"300 K": [1.5, 1.5, 1.6, 1.7], "600 K": [1.6, 1.6, 1.7, 1.9], "900 K": [1.9, 1.9, 2.0, 2.4]}, "seebeck_mass_in_electron_masses": {"300 K": [1.7, 1.7, 1.7, 1.7], "600 K": [1.7, 1.7, 1.7, 1.6], "900 K": [1.7, 1.7, 1.7, 1.6]}, "highest_power_factor_over_relaxation_time_1e10_W_per_m_K2_s": {"300 K": 5.8, "600 K": 15, "900 K": 21}, "doping_at_that_power_factor_per_cm3": {"300 K": 2e+20, "600 K": 4e+20, "900 K": 5e+20}, "seebeck_coefficient_at_that_power_factor_microvolt_per_K": {"300 K": -128, "600 K": -151, "900 K": -171}, "gap_of_these_bands_eV": 4.17}, "structure": {"cell": {"a": 9.01, "b": 6.784, "c": 6.507, "beta": 108.56}, "sites": [["Zr", "4i", 0.2148, 0, 0.1036], ["V", "4i", 0.3476, 0, 0.71], ["O", "4i", 0.252, 0, 0.4448], ["O", "4i", 0.4578, 0, 0.2356], ["O", "8j", 0.2061, 0.3087, 0.1509], ["F", "4i", 0.0165, 0, 0.8296]], "relaxed_in": "r²SCAN", "starting_structure": "a calculated one from the Alexandria database"}, "ground_state": {"method": "r²SCAN", "program": "dft", "energy_above_hull_meV_per_atom": 0, "magnetic_order": "none"}, "notes_on_the_results": {"notes": ["The bands are r²SCAN's, corrected by a fit to HSE06's own levels at 40 k-points. Near the edges the fit misses a point that is left out of it by about 3 meV, on average.", "The bands have a gap of 4.17 eV, against a gap of 3.06 eV in r²SCAN with spin–orbit coupling.", "Within 0.3 eV of their bottom, the conduction bands have minima at the zone-boundary point k = (0, 0, 0.5) (one valley). Here k is in the reciprocal axes of the conventional cell. Valleys with a barrier of under 15 meV between them count as one."]}, "run_times": {"this_property": ["r²SCAN+SOC single point with band energies, 4 runs (14 atoms, 48 k-points): from 6 s (bands at 6 k-points) to 19 s (bands at 113 k-points) on 16 vCPUs (AMD EPYC), summing to 48 s.", "Gaussian-process model of a hybrid's correction to the bands, 3 runs: 1 to 2 s each on 4 vCPUs (AMD EPYC), summing to 5 s.", "HSE06+SOC single point with band energies, 2 runs (14 atoms, 3×3×3 k-mesh, light settings): 73 s (bands at 12 k-points) and 74 s (bands at 18 k-points) on 16 vCPUs.", "BoltzTraP2, band interpolation and Boltzmann transport (14 atoms, 10 bands, 138 irreducible k-points): 5 s on 4 vCPUs (AMD EPYC).", "BoltzTraP2, band interpolation and search for valleys (14 atoms, 10 bands, 138 irreducible k-points): 3 s on 4 vCPUs (AMD EPYC).", "Together these used 53 vCPU-minutes."]}}